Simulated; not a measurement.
{"material": "amorphous Ca₀.₉Al₀.₁O₁.₀₅ on GaAs", "family": "amorphous insulators on silicon, germanium and other cubic channels", "design": {"channel": "GaAs", "host": "Ca", "guest": "Al", "share": 0.1, "nitrogen": 0}, "what": "one cell of amorphous Ca₀.₉Al₀.₁O₁.₀₅", "formula": "Al6Ca49O58", "method": "Quenched from the melt with the learned potential PET-MAD, which also gave the vibrations, and relaxed with its cell in r²SCAN (our DFT code). The gap with vibrations is from one snapshot, so its difference from the gap at rest is noisy. A gap is at Γ. It passes over one filled level for every 20 anions, and up to as many empty ones that are spread over fewer than ten atoms. Our DFT code is version 0.2.0, and VASP is version 6.6.1, in our patched build r10. PET-MAD gives forces in two ways, as the gradient of its energy and by a quicker direct prediction, which needn't agree with it. This cell was quenched with the gradient, and the glasses in the method's own check against measurements with the direct forces. The optical permittivity is from r²SCAN in VASP.", "check_against_measurements": {"summary": "This method failed its check, against internal photoemission from one group on 12 channels and photoemission from seven groups on silicon. Between channels, a change in the insulator's conduction edge over the channel's valence edge was 0.68 eV off (root mean square), where 0.5 was allowed and predicting no change gives 0.70. A change of insulator was 0.69 eV off for electrons, against 0.64, and 0.87 for holes, against 0.92. Without silica, both were about twice as far off as predicting no change. Against internal photoemission, the conduction edges of insulators other than silica lay 0.5 eV too low on silicon, on average, and 0.5 eV too high on germanium. Barriers for holes were 0.7 eV too high on average, and Al₂O₃'s and HfO₂'s on silicon 0.9 to 2.3 eV too high. Nine of the alloy channels weren't compared, SiGe among them. The channel's gap, which the barrier for electrons subtracts, is unchecked, as are the density, the permittivity and the bonds.", "properties": {}}, "caveats": ["By our own rule, a cell is partly crystallised if its cations' strongest Bragg peak is over half a perfect crystal's. Glassy ones have 0.15 to 0.4 of it, and some lie between.", "The hybrid's gaps of these glasses can miss those of real films by about 2 eV either way. Silica's is 9.9 eV against a measured 8.9 (Afanas'ev and Stesmans, 2000)."], "quench_ps": 14.1, "partly_crystallised": false, "density_g_cm3": 2.98, "optical_permittivity_zz": 3.253, "gap_ev": {"r2scan": 3.477, "hse06": 4.407, "dielectric_dependent_pbe0": 5.633, "dielectric_dependent_pbe0_with_vibrations": 5.148}, "cations": {"Al": {"anions_around": 4.0, "median_bond_angstrom": 1.78}, "Ca": {"anions_around": 5.388, "median_bond_angstrom": 2.347}}, "largest_force_left_ev_angstrom": 0.036, "structure_from_learned_potential": {"lattice_angstrom": [[12.044, 0.0, 0.0], [0.0, 12.044, 0.0], [0.0, 0.0, 12.044]], "sites_fractional": [["O", 0.0794, 0.8544, 0.7517], ["O", 0.5279, 0.0064, 0.5518], ["Ca", 0.49, 0.0745, 0.3657], ["Ca", 0.9534, 0.2879, 0.1659], ["Ca", 0.6409, 0.6764, 0.2355], ["O", 0.4465, 0.2896, 0.2808], ["O", 0.8591, 0.2904, 0.9911], ["Ca", 0.5357, 0.8098, 0.574], ["Ca", 0.4604, 0.149, 0.0248], ["O", 0.5169, 0.4862, 0.823], ["Al", 0.8579, 0.4594, 0.33], ["O", 0.9753, 0.5914, 0.7756], ["O", 0.9203, 0.5432, 0.0602], ["Ca", 0.0146, 0.1932, 0.9281], ["Ca", 0.9136, 0.7534, 0.6794], ["Ca", 0.9032, 0.5074, 0.6061], ["Ca", 0.1343, 0.4654, 0.7292], ["O", 0.3056, 0.1003, 0.1286], ["Ca", 0.6359, 0.3624, 0.8819], ["O", 0.0558, 0.1929, 0.5334], ["O", 0.2986, 0.3618, 0.7351], ["O", 0.6291, 0.3747, 0.5378], ["Ca", 0.8013, 0.7509, 0.4529], ["Ca", 0.257, 0.2968, 0.1437], ["O", 0.3377, 0.7552, 0.1605], ["O", 0.2407, 0.6213, 0.733], ["Ca", 0.2666, 0.9553, 0.8145], ["Al", 0.341, 0.2849, 0.3833], ["O", 0.0484, 0.3263, 0.8107], ["O", 0.9549, 0.1491, 0.2869], ["O", 0.7062, 0.7442, 0.0753], ["O", 0.1445, 0.9469, 0.4947], ["Ca", 0.3916, 0.9373, 0.1715], ["Ca", 0.6242, 0.5618, 0.4889], ["O", 0.6636, 0.9891, 0.825], ["Ca", 0.966, 0.9325, 0.8968], ["Ca", 0.8422, 0.2155, 0.4101], ["O", 0.7658, 0.6251, 0.5922], ["O", 0.6016, 0.2482, 0.7355], ["Ca", 0.6614, 0.5843, 0.7398], ["O", 0.1068, 0.4703, 0.5498], ["O", 0.3544, 0.8481, 0.6701], ["Ca", 0.4719, 0.4003, 0.125], ["Ca", 0.09, 0.5465, 0.1353], ["O", 0.3989, 0.0745, 0.8686], ["O", 0.6083, 0.2802, 0.0496], ["O", 0.3298, 0.1517, 0.4462], ["Ca", 0.5224, 0.0724, 0.7349], ["Ca", 0.9209, 0.9884, 0.1851], ["Ca", 0.2739, 0.2128, 0.848], ["Ca", 0.0854, 0.6002, 0.4069], ["O", 0.9975, 0.4529, 0.2787], ["Ca", 0.3483, 0.469, 0.8924], ["O", 0.8708, 0.8571, 0.3125], ["Ca", 0.7726, 0.1344, 0.8798], ["O", 0.1376, 0.0146, 0.9635], ["Ca", 0.753, 0.4416, 0.0898], ["Al", 0.7033, 0.2963, 0.638], ["Ca", 0.3051, 0.54, 0.5591], ["O", 0.7378, 0.8686, 0.6123], ["Al", 0.3129, 0.643, 0.0688], ["O", 0.5977, 0.7613, 0.774], ["O", 0.573, 0.7209, 0.4037], ["Ca", 0.0502, 0.8453, 0.3735], ["O", 0.7817, 0.3516, 0.2592], ["O", 0.8243, 0.8199, 0.8288], ["O", 0.3621, 0.3732, 0.4961], ["O", 0.9611, 0.8182, 0.0462], ["O", 0.2971, 0.503, 0.1188], ["Ca", 0.9407, 0.2437, 0.6752], ["O", 0.7314, 0.5299, 0.9118], ["Ca", 0.8914, 0.7122, 0.1902], ["Ca", 0.4739, 0.3901, 0.6576], ["Ca", 0.1341, 0.8141, 0.1145], ["Ca", 0.4151, 0.6899, 0.7658], ["O", 0.5577, 0.0188, 0.1287], ["O", 0.1775, 0.6646, 0.0138], ["Al", 0.1666, 0.0722, 0.0959], ["Ca", 0.6944, 0.1524, 0.158], ["O", 0.9887, 0.7246, 0.5092], ["Ca", 0.6748, 0.9181, 0.0151], ["O", 0.2313, 0.0936, 0.6969], ["Ca", 0.3281, 0.9844, 0.5329], ["O", 0.2461, 0.6769, 0.4546], ["O", 0.1161, 0.9824, 0.2042], ["O", 0.4009, 0.6469, 0.9534], ["Ca", 0.704, 0.0299, 0.5206], ["Ca", 0.1383, 0.1038, 0.3623], ["O", 0.4884, 0.5915, 0.611], ["Ca", 0.9048, 0.4416, 0.8818], ["O", 0.1051, 0.2081, 0.089], ["O", 0.7805, 0.1836, 0.5869], ["Ca", 0.5832, 0.6294, 0.9783], ["O", 0.8782, 0.3967, 0.4605], ["O", 0.3911, 0.921, 0.3538], ["Ca", 0.114, 0.694, 0.8483], ["O", 0.0697, 0.6998, 0.2475], ["Ca", 0.0664, 0.0265, 0.6435], ["Ca", 0.3792, 0.74, 0.3461], ["Ca", 0.2357, 0.2465, 0.592], ["O", 0.361, 0.3089, 0.9871], ["Ca", 0.0626, 0.3466, 0.4241], ["Ca", 0.6139, 0.3189, 0.3602], ["Al", 0.704, 0.8635, 0.7588], ["O", 0.6701, 0.143, 0.3577], ["O", 0.2074, 0.2912, 0.3235], ["O", 0.7905, 0.5902, 0.3241], ["Ca", 0.1855, 0.7761, 0.6024], ["O", 0.934, 0.0941, 0.7921], ["O", 0.7987, 0.3768, 0.7189], ["O", 0.5918, 0.5313, 0.1396], ["O", 0.8084, 0.0456, 0.043], ["Ca", 0.8469, 0.6841, 0.955]]}, "structure_after_r2scan": {"lattice_angstrom": [[12.131, 0.015, 0.353], [0.015, 11.941, 0.133], [0.353, 0.133, 11.758]], "sites_fractional": [["O", 0.0904, 0.8441, 0.7641], ["O", 0.5395, 0.9753, 0.5033], ["Ca", 0.5109, 0.0571, 0.3272], ["Ca", 0.9428, 0.3354, 0.1504], ["Ca", 0.6372, 0.6762, 0.2512], ["O", 0.42, 0.3036, 0.2328], ["O", 0.8228, 0.285, 0.0026], ["Ca", 0.5432, 0.7992, 0.5818], ["Ca", 0.4366, 0.1793, 0.0514], ["O", 0.5327, 0.4035, 0.7677], ["Al", 0.8589, 0.4889, 0.33], ["O", 0.9766, 0.5867, 0.7898], ["O", 0.9233, 0.5059, 0.0502], ["Ca", 0.9573, 0.1664, 0.946], ["Ca", 0.9371, 0.7519, 0.702], ["Ca", 0.8928, 0.5064, 0.6128], ["Ca", 0.1261, 0.4654, 0.7293], ["O", 0.2725, 0.1169, 0.1483], ["Ca", 0.6525, 0.3168, 0.8702], ["O", 0.0651, 0.1743, 0.5436], ["O", 0.2917, 0.3596, 0.7032], ["O", 0.6368, 0.3418, 0.5215], ["Ca", 0.8074, 0.7424, 0.4788], ["Ca", 0.2285, 0.3129, 0.1529], ["O", 0.4306, 0.7425, 0.1366], ["O", 0.2466, 0.6133, 0.7461], ["Ca", 0.2554, 0.9478, 0.8489], ["Al", 0.3552, 0.2985, 0.37], ["O", 0.0453, 0.3084, 0.8184], ["O", 0.9363, 0.216, 0.296], ["O", 0.7292, 0.7516, 0.0956], ["O", 0.181, 0.9358, 0.5032], ["Ca", 0.4019, 0.9371, 0.1068], ["Ca", 0.6042, 0.5438, 0.511], ["O", 0.6504, 0.961, 0.8485], ["Ca", 0.963, 0.9204, 0.9164], ["Ca", 0.7854, 0.2591, 0.3974], ["O", 0.7433, 0.6149, 0.6056], ["O", 0.6155, 0.1868, 0.7232], ["Ca", 0.6325, 0.5622, 0.7563], ["O", 0.0876, 0.4465, 0.5543], ["O", 0.3764, 0.8695, 0.6939], ["Ca", 0.4452, 0.4375, 0.0862], ["Ca", 0.0653, 0.5855, 0.1377], ["O", 0.3902, 0.0403, 0.9285], ["O", 0.5862, 0.3032, 0.052], ["O", 0.369, 0.1694, 0.449], ["Ca", 0.5003, 0.0307, 0.7777], ["Ca", 0.9011, 0.0489, 0.2439], ["Ca", 0.2236, 0.2284, 0.8548], ["Ca", 0.0967, 0.5951, 0.4149], ["O", 0.0016, 0.4741, 0.28], ["Ca", 0.3712, 0.4553, 0.8367], ["O", 0.8574, 0.894, 0.3594], ["Ca", 0.7691, 0.0523, 0.7294], ["O", 0.1199, 0.0071, 0.9847], ["Ca", 0.7255, 0.4401, 0.0843], ["Al", 0.707, 0.2732, 0.6307], ["Ca", 0.3318, 0.5349, 0.5679], ["O", 0.7321, 0.8741, 0.6362], ["Al", 0.3382, 0.6675, 0.0527], ["O", 0.592, 0.7406, 0.8167], ["O", 0.554, 0.7072, 0.4157], ["Ca", 0.0476, 0.8622, 0.3955], ["O", 0.7678, 0.3971, 0.2613], ["O", 0.8241, 0.8134, 0.8462], ["O", 0.42, 0.4011, 0.4514], ["O", 0.003, 0.7559, 0.0265], ["O", 0.2508, 0.5619, 0.1128], ["Ca", 0.9489, 0.2374, 0.6724], ["O", 0.7154, 0.5315, 0.9196], ["Ca", 0.8844, 0.7684, 0.2073], ["Ca", 0.4738, 0.3023, 0.6244], ["Ca", 0.1352, 0.8417, 0.1154], ["Ca", 0.4039, 0.7104, 0.7941], ["O", 0.5585, 0.0361, 0.1232], ["O", 0.2677, 0.7755, 0.975], ["Al", 0.1392, 0.0876, 0.1065], ["Ca", 0.7013, 0.1674, 0.1216], ["O", 0.9882, 0.7188, 0.5226], ["Ca", 0.694, 0.928, 0.0309], ["O", 0.2522, 0.0985, 0.7073], ["Ca", 0.3536, 0.0017, 0.553], ["O", 0.2592, 0.6693, 0.4619], ["O", 0.0867, 0.997, 0.2238], ["O", 0.4277, 0.5928, 0.9538], ["Ca", 0.7205, 0.0068, 0.4706], ["Ca", 0.2273, 0.0665, 0.3391], ["O", 0.4816, 0.6128, 0.6424], ["Ca", 0.8985, 0.4246, 0.8818], ["O", 0.0834, 0.2209, 0.0755], ["O", 0.7926, 0.1643, 0.5716], ["Ca", 0.5884, 0.6624, 0.0031], ["O", 0.8678, 0.4181, 0.4609], ["O", 0.3655, 0.939, 0.3024], ["Ca", 0.1242, 0.6914, 0.8753], ["O", 0.0642, 0.7326, 0.2613], ["Ca", 0.0901, 0.022, 0.6518], ["Ca", 0.3833, 0.7539, 0.3368], ["Ca", 0.2197, 0.2523, 0.5716], ["O", 0.329, 0.3254, 0.9795], ["Ca", 0.0368, 0.3197, 0.4119], ["Ca", 0.5737, 0.3782, 0.3053], ["Al", 0.6978, 0.8355, 0.7838], ["O", 0.6934, 0.1221, 0.3138], ["O", 0.2141, 0.2972, 0.3511], ["O", 0.8054, 0.627, 0.3244], ["Ca", 0.2096, 0.7747, 0.6109], ["O", 0.9396, 0.0714, 0.7812], ["O", 0.7939, 0.3523, 0.7188], ["O", 0.5763, 0.5247, 0.176], ["O", 0.8467, 0.0267, 0.0592], ["Ca", 0.8534, 0.6597, 0.9603]]}, "run_times": ["r²SCAN and HSE06 on the channel's crystal in our DFT code (8 atoms): 46 s on 16 vCPUs (Intel Xeon).", "melt and quench of the insulator on the channel with PET-MAD, 10 runs (254 atoms): 912 to 3,707 s each on 16 vCPUs (AMD EPYC).", "r²SCAN relaxation of the stack in our DFT code, 10 runs (254 atoms): 466 to 1,104 s each on 16 vCPUs (AMD EPYC, Intel Xeon).", "melt, quench and vibrations of the glass with PET-MAD, on its energy's gradient, 6 runs (113 atoms): 3,764 to 3,976 s each on 4 vCPUs (AMD EPYC).", "r²SCAN relaxation of the glass in our DFT code, 6 runs (113 atoms): 104 to 402 s each on 16 vCPUs (AMD EPYC).", "levels of the glass in our DFT code, once with HSE06 and twice with dielectric-dependent PBE0, 6 runs (113 atoms): 264 to 480 s each on 16 vCPUs (AMD EPYC, Intel Xeon)."]}